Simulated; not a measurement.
{"material": "amorphous Ge₂₂Te₇₈", "nominal_atomic_percent": {"Ge": 22.0, "Te": 78.0}, "how_its_cells_were_made": "A learned potential (a NEP) cooled 6 melts of about 100 atoms (starting temperature 1200 K) at 0.7 K/ps, under 0.3 GPa, and another, PET-MAD, annealed them. VASP, in r²SCAN+rVV10 without spin, then relaxed each glass's atoms and volume at 0 K. The melts were cooled under a load, which was chosen to bring six trial glasses near their measured densities. So fast a quench leaves more disorder than a real glass has, and the composition may really crystallise or unmix.", "cell": "Number 1 of 6. One cell's values scatter about the glass's.", "atoms_in_the_cell": {"Ge": 22, "Te": 78}, "structure": {"method": "A learned potential's quench, last relaxed in r²SCAN+rVV10 by our DFT code.", "cubic_cell_side_angstrom": 15.288, "positions_angstrom": {"Ge": [[9.66, 6.04, 4.09], [11.54, 5.86, 7.9], [0.53, 11.98, 8.59], [9.48, 0.35, 6.47], [3.24, 9.71, 10.09], [1.9, 1.25, 15.01], [11.43, 13.45, 4.53], [5.25, 6.02, 3.6], [5.51, 3.6, 13.97], [3.16, 8.46, 13.34], [8.95, 10.99, 14.24], [13.82, 3.45, 14.48], [2.87, 11.22, 1.34], [12.88, 6.26, 5.83], [0.04, 7.36, 0.19], [12.01, 6.88, 13.4], [4.3, 2.29, 3.52], [15.25, 14.62, 11.59], [0.96, 4.98, 7.18], [4.35, 1.64, 14.98], [12.33, 10.19, 8.87], [7.67, 3.71, 1.8]], "Te": [[3.94, 8.69, 2.07], [1.47, 14.37, 8.26], [0.95, 1.64, 2.12], [3.5, 1.07, 5.71], [10.9, 7.6, 11.15], [10.01, 2.34, 9.78], [14.98, 14.71, 5.89], [10.14, 4.41, 2.16], [11.01, 13.63, 7.1], [14.59, 13.61, 0.14], [3.55, 4.8, 7.27], [5.43, 12.55, 9.58], [9.49, 4.58, 6.31], [12.29, 11.69, 11.05], [14.15, 5.24, 1.05], [9.39, 13.62, 2.88], [2.4, 10.34, 7.75], [3.49, 11.88, 11.57], [3.79, 4.72, 12.32], [10.77, 9.8, 0.41], [7.51, 2.75, 12.43], [2.57, 3.87, 2.39], [0.1, 2.93, 5.74], [5.17, 7.94, 9.86], [0.57, 2.5, 13.16], [2.6, 6.63, 15.11], [13.08, 14.51, 13.17], [5.03, 0.37, 1.89], [11.22, 15.22, 10.54], [4.3, 2.95, 10.26], [1.93, 13.96, 14.58], [7.62, 12.9, 11.18], [5.22, 15.15, 13.24], [13.49, 4.25, 4.29], [7.21, 9.54, 8.72], [13.84, 0.01, 9.4], [14.02, 8.54, 13.59], [11.59, 7.77, 4.12], [11.45, 12.74, 1.03], [6.68, 9.94, 0.11], [6.96, 12.57, 6.36], [7.86, 5.44, 11.83], [1.82, 10.52, 14.17], [9.84, 7.23, 14.78], [11.06, 2.16, 5.37], [12.84, 0.3, 3.93], [8.06, 1.33, 0.75], [12.89, 3.63, 8.71], [10.11, 2.29, 14.41], [7.5, 14.86, 4.87], [1.74, 7.9, 11.2], [5.31, 12.25, 0.65], [1.74, 7.99, 3.9], [0.04, 4.62, 9.59], [12.43, 1.84, 0.69], [4.35, 7.18, 5.97], [6.32, 5.46, 0.31], [7.51, 10.46, 4.65], [8.74, 10.36, 11.69], [13.84, 11.27, 7.06], [12.89, 11.61, 3.47], [15.07, 11.69, 11.14], [3.59, 13.77, 4.85], [5.77, 8.82, 12.79], [7.94, 1.17, 8.38], [12.51, 4.49, 12.5], [4.78, 10.06, 4.45], [15.15, 9.07, 2.15], [7.58, 7.4, 3.26], [13.15, 7.77, 9.52], [3.29, 0.67, 11.41], [7.34, 5.24, 9.15], [9.02, 7.52, 7.98], [10.16, 10.18, 7.41], [0.99, 13.1, 4.02], [15.25, 7.35, 6.44], [6.51, 3.58, 4.26], [9.27, 13.52, 14.39]]}}, "density": {"method": "The volume that VASP's r²SCAN+rVV10 gave after the learned potential's quench.", "known_error": "It was about 4% under the measured density in 32 chalcogenide glasses and films.", "g_per_cm3": 5.37}, "thermal_conductivity": {"method": "Calculated by the harmonic theory of Allen and Feldman, in r²SCAN+rVV10 without spin, by our plane-wave PAW DFT code. That relaxed the cell's atoms again at its volume, to 0.003 eV/Å, and found its force constants by perturbation theory, at 300 eV and Γ. They were interpolated to 4×4×4 wavevectors. The long-ranged forces of the Born charges are left out in this cell, where the filled and empty levels at that k-point, which may be a defect's, lie within 0.5 eV, and the levels there are smeared by 0.05 eV. A mode's diffusivity sums its couplings to the others by the heat flux, and we gave that sum's delta function a Gaussian's standard deviation of 0.26 meV, which is four spacings of the lower half of the modes. The modes have Bose–Einstein statistics, and the structure is frozen at every temperature. Anharmonicity, the long free paths of sound waves, any electrons' heat and a film's interfaces are left out.", "known_error": "It usually reads low, and it failed its check on changes. For about 35 chalcogenide glasses and films at room temperature, it gave a median of about 0.75 of the measured value, and 0.6 to 1.15 for eight in ten. Most bulk selenides read about 0.7, as did Ge₂Sb₂Te₅, the best-measured film, while one laboratory's films and two Te-rich glasses mostly read high. It followed the changes among bulk Ge–Ga–Se glasses, but among like tellurides it did worse than assuming none. Other temperatures are unchecked, and many such glasses soften or crystallise below 600 K.", "at_300_k_w_per_m_k": 0.113, "along_x_y_and_z_at_300_k_w_per_m_k": [0.124, 0.107, 0.108], "by_temperature_w_per_m_k": {"100 K": 0.108, "150 K": 0.111, "200 K": 0.113, "250 K": 0.113, "300 K": 0.113, "400 K": 0.114, "500 K": 0.114, "600 K": 0.114}}, "run_times": ["r²SCAN+rVV10 relaxation, perturbation theory and Allen–Feldman sums in our DFT code (100 atoms): 3,307 s on 16 vCPUs (AMD EPYC)."]}